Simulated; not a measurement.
{"formula": "ZrSe2", "space_group": "P-3m1", "property": "point defect", "of": {"defect": "Se vacancy"}, "method": {"name": "DD-RSH-CAM supercell at one k-point, with the atoms held where r²SCAN+rVV10 left them after a search in PBEsol, and corrected for its size", "program": "VASP 6.6.1, with our DFT code for the band gap and the permittivities, and pydefect 0.10.1 for the correction", "known_error": "Seven anion vacancies' levels were 0.2 eV from measured ones on average."}, "notes": ["Charges from +2 to 0 were calculated, in a supercell of 54 atoms whose images lie 11.4 Å apart. There, at one mean-value k-point, away from Γ, VASP relaxed five defect structures with PBEsol, and then, with r²SCAN+rVV10, the best at each charge that the defect held. A relaxation stops, often at its first step in the second functional, once it is predicted to gain under 4 meV more in the first or 8 meV in the second, and that gain is counted. One that runs out of steps may have up to 50 meV left. The size correction (after Kumagai and Oba) uses a static permittivity of 7 to 58 by axis."], "caution": "Some of these results are doubtful; see the notes after them.", "values": {"host_band_gap_eV": 0.99, "stable_charges": [2, 1, 0], "further_charges_may_be_stable": true, "transition_levels": [{"charges": "+2/+1", "above_valence_band_eV": null, "below_conduction_band_eV": null}, {"charges": "+1/0", "above_valence_band_eV": null, "below_conduction_band_eV": null}]}, "structure": {"cell": {"a": 3.788, "c": 6.183}, "sites": [["Zr", "1a", 0, 0, 0], ["Se", "2d", "1/3", "2/3", 0.2537]], "relaxed_in": "r²SCAN+rVV10", "starting_structure": "a calculated one from the Materials Project"}, "ground_state": {"method": "r²SCAN+rVV10", "program": "our DFT code", "energy_above_hull_meV_per_atom": 0, "magnetic_order": "none"}, "notes_on_the_results": {"notes": ["VASP then ran DD-RSH-CAM on two of the defect's structures and on the perfect cell, with the atoms held. Those are the states that were stable in r²SCAN or might become so, and the hybrid hasn't tested any other charge. The valence-band top is the perfect cell's highest level, moved by r²SCAN's step from its k-point to the true top, and the gap of 1.0 eV is DD-RSH-CAM's by our DFT code. DD-RSH-CAM's share of exact exchange falls from 100% at short range to 9% at long range, which is the inverse of the crystal's electronic permittivity, and is half way between at 0.4 Å. Where a band edge is made of d levels whose shell isn't full, DD-RSH-CAM's gap can be far too wide: by 1 to 3 eV in the monoxides from MnO to NiO (Liu et al., 2020, J. Phys.: Condens. Matter 32, 015502). In our tests it is 0.7 eV too wide in TiO₂, whose shell is empty, and in LiCoO₂, whose cobalt has no moment, it is 6.5 eV where HSE06 gives 4.2.", "A carrier that is widely spread in r²SCAN isn't shown to be localised in the hybrid. In so small a cell its exchange with itself and the size correction then make its level too deep, so that isn't settled.", "As the Fermi level rises through the gap, the defect's charge goes from +2 to +1, then 0. (+2/+1) isn't settled, and came out 0.69 eV above the valence-band top and 0.30 eV below the conduction-band bottom. (+1/0) isn't settled: at a charge of 0, a further electron may well be held like the one before it, but this method can't show by how much. It isn't known whether the defect can turn negative.", "Counting from the valence-band top, the study from r²SCAN+rVV10's energies, in HSE06's gap of 1.0 eV, has (+2/+1) shallow, about 0.035 eV from the conduction-band bottom by a hydrogen-like model; (+1/0) shallow, under 0.01 eV from the conduction-band bottom by a hydrogen-like model.", "At a charge of +2, its 3 nearest Zr (at first 2.69 Å away) move about 0.3 Å outwards. At a charge of +1, with one unpaired electron and 81% of the atoms' spin on seven Zr, its 3 nearest Zr (at first 2.69 Å away) move about 0.35 Å outwards.", "The remaining notes are on the crystal's structure and ground state.", "At its size, the gap in r²SCAN+rVV10 is typically 20 to 40% too narrow, by our tests, and can be under half the real one."]}, "run_times": {"this_property": ["Our DFT code, r²SCAN DFPT permittivity and Born charges with their ground state (3 atoms, 320 k-points, 1,352-point k-mesh for the density and further k-points of its own for the field's response): 72 s on 4 vCPUs (Intel Xeon).", "Our DFT code, RPA@r²SCAN dielectric matrix at one q-point with its ground state (3 atoms, 9 k-points, 690 empty bands, 150 eV screening cutoff): 5 s on 4 vCPUs (Intel Xeon).", "Our DFT code, DD-RSH-CAM single point (3 atoms, 240 k-points): 16 s on 16 vCPUs (AMD EPYC).", "Our DFT code, DD-RSH-CAM's screened stand-in single point with band energies (3 atoms, 240 k-points, bands at 3 k-points): 32 s on 16 vCPUs (AMD EPYC).", "Our DFT code, r²SCAN single point, 2 runs (3 atoms): 5 s (144 k-points) and 7 s (576 k-points) on 4 vCPUs (Intel Xeon).", "Our DFT code, r²SCAN single point with band energies, 4 runs (3 atoms): from 4 s (320 k-points, bands at 12 k-points) to 9 s (320 k-points, bands at 33 k-points) on 4 vCPUs, summing to 25 s.", "Our DFT code, HSE06 single point with band energies (3 atoms, 240 k-points, bands at 3 k-points): 26 s on 16 vCPUs (AMD EPYC).", "Our DFT code, r²SCAN DFPT Γ-point phonons, permittivity and Born charges with their ground state (3 atoms, 320 k-points, 1,352-point k-mesh for the density and further k-points of its own for the field's response): 45 s on 4 vCPUs (AMD EPYC).", "pydefect, finite-size charge corrections, 9 runs: 2 to 3 s each on 4 vCPUs (AMD EPYC), summing to 22 s.", "Its runs, timed or not, include those on the perfect crystal, and the semilocal search for the defect's structures."]}}